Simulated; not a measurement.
{"formula": "CaCoP2O7", "space_group": "P-1", "property": "refractive index and optical absorption", "method": {"name": "r²SCAN+U by independent particles, moved to HSE06's gap, without excitons, local fields, phonons or spin–orbit coupling", "program": "dft", "known_error": "We have no test on magnets, and in our tests on 54 other crystals with direct gaps over 1.2 eV, it missed the refractive index measured below the gap by 3% on average."}, "notes": ["In a magnet one shift for all transitions is crude, and those within an ion's own shell, which colour many such crystals, are missing.", "The onsets share the error of HSE06's gap. In our tests on 44 magnetic insulators of 3d metals, HSE06 missed the measured gap, mostly an edge of absorption, by 0.7 eV on average, and was usually too wide.", "The remaining notes are on the crystal's structure and ground state.", "A crystal with this formula and space group has been made, but this one began from another, predicted structure, and needn't have the same arrangement of atoms.", "In our tests on oxides, the gap in r²SCAN with a U missed measured ones by 0.5 eV on average, and was about as often too wide as too narrow.", "r²SCAN+U can choose the wrong magnetic order, or give one to a crystal that really has none."], "values": {"refractive_index_at_long_wavelengths": 1.69, "electronic_permittivity": 2.85, "refractive_index_at_589_nm": 1.7, "refractive_index_at_589_nm_by_polarisation": {"at 34° from a": 1.69, "at 28° from b": 1.7, "at 9° from c": 1.72}, "birefringence_at_long_wavelengths": 0.021, "birefringence_at_589_nm": 0.023, "abbe_number": 68, "onset_of_direct_absorption_at_1_per_μm_eV": 5.2, "onset_above_band_gap_eV": 0.25, "onset_of_direct_absorption_at_10_per_μm_eV": 7.53, "direct_absorption_at_589_nm_per_μm": 0, "efficiency_of_an_ideal_solar_cell_0.5_μm_thick_by_direct_absorption_percent": 0.0}, "structure": {"cell": {"a": 6.565, "b": 6.462, "c": 6.544, "alpha": 83.16, "beta": 65.98, "gamma": 87.56}, "sites": [["Ca", "2i", 0.1914, 0.3694, 0.2634], ["Co", "2i", 0.225, 0.8505, 0.9001], ["P", "2i", 0.2544, 0.3585, 0.7666], ["P", "2i", 0.3252, 0.8729, 0.3617], ["O", "2i", 0.1326, 0.1777, 0.9474], ["O", "2i", 0.1383, 0.4383, 0.6179], ["O", "2i", 0.1509, 0.8786, 0.6008], ["O", "2i", 0.2565, 0.7643, 0.2071], ["O", "2i", 0.3025, 0.5268, 0.8869], ["O", "2i", 0.4328, 0.0857, 0.2514], ["O", "2i", 0.482, 0.27, 0.6009]], "relaxed_in": "r²SCAN+U (U = 2.3 eV on Co)", "starting_structure": "a calculated one from the Open Quantum Materials Database"}, "ground_state": {"method": "r²SCAN+U", "program": "dft", "energy_above_hull_meV_per_atom": 5, "magnetic_order": "antiferromagnetic"}, "notes_on_the_results": {"notes": ["Every transition is moved up by 1.16 eV, which makes the least direct gap 4.96 eV, as in HSE06. That is also its band gap.", "The transition across r²SCAN+U's least direct gap is forbidden or nearly so: its Kane energy 2|p|²/m is under 0.01 eV. No transition at that point up to 3.0 eV higher has a mean Kane energy of 1 eV.", "Some polarisation reaches 1 per μm at 5.13 eV, and at 6.10 eV all of them do, a spread of 0.97 eV. The first polarisation lies at 23° from a and the last at 33° from b, 78° apart. In between, the strongest absorption falls back to 0.03 per μm, at 5.35 eV.", "The remaining notes are on the crystal's structure and ground state.", "The crystal lies 5 meV per atom above another structure of this formula, one built by analogy with a form of CaCuP₂O₇, in space group P2_1/c."]}, "run_times": {"this_property": ["HSE06 single point with band energies (44 atoms, 12 k-points, bands at 6 k-points, spin-polarised): 1.7 min on 16 vCPUs (AMD EPYC).", "r²SCAN+U single point with independent-particle optics (44 atoms, 90 k-points, 314 bands, k·p interpolation between the k-points, spin-polarised): 3.9 min on 16 vCPUs (AMD EPYC).", "r²SCAN+U single point with independent-particle optics (44 atoms, 90 k-points, 1 k-point for the optics, 110 empty bands, spin-polarised): 2.2 min on 16 vCPUs (AMD EPYC).", "Together these used 2.1 vCPU-hours."]}}